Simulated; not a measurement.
{"formula": "Sr22Nb10O47", "space_group": "P1", "property": "relaxed structure and formation energy", "method": {"name": "r²SCAN", "program": "dft", "known_error": "On oxides and halides in our tests, it missed measured formation enthalpies by 0.07 eV per atom and volumes by 1% on average. Its competing phases and elements may have used any of our builds. Put on one zero, their energies agreed within 0.13 meV per atom in nine of ten, but about one magnetic run in fifty ended in another state."}, "notes": ["The hull is built from a list of measured and predicted phases of these elements, in the same method. Most of those were relaxed by a learned potential and then loosely by DFT, which in a few left the potential's cell as it was.", "In our tests the cohesive energies of 22 transition metals missed by 0.4 eV per atom on average, and a compound carries its elements' errors in proportion.", "A label such as Sr1 counts that element's sites, in the structure's order.", "The formation energy is relative to fcc Sr (ferromagnetic in r²SCAN, unlike the real metal; the moments lower that metal by about 8 meV per Sr atom), bcc Nb and O₂ molecules.", "In a wide-gap oxide of Ti, V, Nb, Ta, Mo or W, the gap in r²SCAN is typically 0 to 15% below the measured edge of absorption, by our tests."], "caution": "Some of these results are doubtful; see the notes after them.", "structure": {"cell": {"a": 5.987, "b": 5.864, "c": 39.873, "alpha": 87.09, "beta": 91.97, "gamma": 119.08}, "sites": [["Sr", "1a", 0, 0, 0], ["Sr", "1a", -0.0042, 0.0919, 0.8378], ["Sr", "1a", 0.0775, 0.8989, 0.216], ["Sr", "1a", 0.123, 0.8574, 0.38], ["Sr", "1a", 0.2095, 0.7279, 0.761], ["Sr", "1a", 0.2004, 0.7557, 0.596], ["Sr", "1a", 0.3214, 0.7175, 0.9359], ["Sr", "1a", 0.3253, 0.7295, 0.8508], ["Sr", "1a", 0.46, 0.592, 0.1406], ["Sr", "1a", 0.4363, 0.5699, 0.2327], ["Sr", "1a", 0.4396, 0.5707, 0.3169], ["Sr", "1a", 0.5836, 0.4497, 0.5212], ["Sr", "1a", 0.557, 0.4261, 0.6139], ["Sr", "1a", 0.5588, 0.4318, 0.7005], ["Sr", "1a", 0.6489, 0.393, 0.8995], ["Sr", "1a", 0.6516, 0.3357, 0.9889], ["Sr", "1a", 0.7745, 0.2742, 0.0827], ["Sr", "1a", 0.7666, 0.244, 0.2799], ["Sr", "1a", 0.7747, 0.1932, 0.3693], ["Sr", "1a", 0.8986, 0.1312, 0.463], ["Sr", "1a", 0.877, 1.052, 0.7473], ["Sr", "1a", 0.8842, 0.0981, 0.6596], ["Nb", "1a", 0.1145, 0.8986, 0.1159], ["Nb", "1a", 0.1043, 0.9045, 0.2987], ["Nb", "1a", 0.2376, 0.7556, 0.4961], ["Nb", "1a", 0.2183, 0.7608, 0.6789], ["Nb", "1a", 0.3365, 0.7134, 0.034], ["Nb", "1a", 0.4599, 0.571, 0.4144], ["Nb", "1a", 0.5994, 0.3324, 0.7984], ["Nb", "1a", 0.8204, 0.2624, 0.1781], ["Nb", "1a", 0.943, 0.1193, 0.5587], ["Nb", "1a", 0.9878, 0.0526, 0.9188], ["O", "1a", 0.0133, 0.8571, 0.706], ["O", "1a", 0.0748, 0.7083, 0.1575], ["O", "1a", 0.0159, 0.5801, 0.3267], ["O", "1a", 0.1599, 0.3193, 0.1862], ["O", "1a", 0.0595, 0.368, 0.8883], ["O", "1a", 0.1041, 0.4633, 0.4166], ["O", "1a", 0.2481, 1.0781, 0.4935], ["O", "1a", 0.1988, 0.5673, 0.5378], ["O", "1a", 0.2827, 0.1772, 0.5666], ["O", "1a", 0.1595, 0.2079, 0.2677], ["O", "1a", 0.1461, 0.4485, 0.7092], ["O", "1a", 0.3255, 0.8292, 0.0879], ["O", "1a", 0.2044, 0.9692, 0.8886], ["O", "1a", 0.2349, 0.1227, 0.7838], ["O", "1a", 0.2972, 0.2692, 0.9462], ["O", "1a", 0.2726, 1.0542, 0.6464], ["O", "1a", 0.4487, 0.6858, 0.4682], ["O", "1a", 0.3255, 0.8563, 0.9917], ["O", "1a", 0.3224, 0.8303, 0.2671], ["O", "1a", 0.3534, 0.4131, 0.0263], ["O", "1a", 0.4192, 0.124, 0.3257], ["O", "1a", 0.4494, 0.7159, 0.3722], ["O", "1a", 0.4412, 0.6856, 0.6482], ["O", "1a", 0.5996, 0.2198, 0.1412], ["O", "1a", 0.5015, 0.421, 0.8372], ["O", "1a", 0.7318, 0.3896, 0.2137], ["O", "1a", 0.4763, 0.2711, 0.4062], ["O", "1a", 0.53, 0.9843, 0.7068], ["O", "1a", 0.7247, 1.0764, 0.5216], ["O", "1a", 0.5978, 0.9957, 0.7984], ["O", "1a", 0.6831, 0.9056, 0.1898], ["O", "1a", 0.8542, 0.2494, 0.594], ["O", "1a", 0.6775, 1.0052, 0.0364], ["O", "1a", 0.6843, 0.8498, 0.888], ["O", "1a", 0.7982, 0.7021, 0.0992], ["O", "1a", 0.6909, 0.5582, 0.7596], ["O", "1a", 0.8048, 0.7631, 0.5709], ["O", "1a", 0.7789, 0.1355, 0.9476], ["O", "1a", 0.8012, 0.862, 0.4169], ["O", "1a", 0.7904, 0.6911, 0.2709], ["O", "1a", 0.9207, 0.5594, 0.4796], ["O", "1a", 0.9048, 0.991, 0.3288], ["O", "1a", 0.8881, 0.7266, 0.9467], ["O", "1a", 0.9048, 0.5332, 0.6526], ["O", "1a", 0.981, 0.6064, 0.0363], ["O", "1a", 1.1222, 0.2199, 0.1134], ["O", "1a", 0.9676, 0.4753, 0.8102]], "relaxed_in": "r²SCAN", "before_relaxation": {"source": "a calculated one from the Materials Project", "space_group": "P1", "cell": {"a": 5.961, "b": 6.02, "c": 40.048, "alpha": 90.09, "beta": 90.12, "gamma": 118.31}, "sites": [["Sr", "1a", 0, 0, 0], ["Sr", "1a", 0.0033, 0.0387, 0.8304], ["Sr", "1a", 0.0836, 0.8337, 0.207], ["Sr", "1a", 0.1371, 0.8621, 0.3784], ["Sr", "1a", 0.2188, 0.6702, 0.753], ["Sr", "1a", 0.2304, 0.6841, 0.5842], ["Sr", "1a", 0.3167, 0.6803, 0.9313], ["Sr", "1a", 0.3256, 0.6635, 0.8447], ["Sr", "1a", 0.3752, 0.4498, 0.142], ["Sr", "1a", 0.4252, 0.4942, 0.228], ["Sr", "1a", 0.4491, 0.5306, 0.3122], ["Sr", "1a", 0.5021, 0.3196, 0.5193], ["Sr", "1a", 0.5565, 0.35, 0.6064], ["Sr", "1a", 0.5821, 0.3714, 0.693], ["Sr", "1a", 0.6408, 0.3387, 0.8915], ["Sr", "1a", 0.6473, 0.3209, 0.9784], ["Sr", "1a", 0.6515, 0.2033, 0.0694], ["Sr", "1a", 0.7723, 0.1786, 0.2701], ["Sr", "1a", 0.7784, 0.1728, 0.3566], ["Sr", "1a", 0.7861, 0.0768, 0.447], ["Sr", "1a", 0.894, 0.9987, 0.7379], ["Sr", "1a", 0.9063, 0.0295, 0.6502], ["Nb", "1a", 0.0248, 0.8075, 0.1102], ["Nb", "1a", 0.1104, 0.8483, 0.2914], ["Nb", "1a", 0.158, 0.682, 0.488], ["Nb", "1a", 0.2407, 0.6973, 0.6689], ["Nb", "1a", 0.3204, 0.6266, 0.0305], ["Nb", "1a", 0.4548, 0.4936, 0.4089], ["Nb", "1a", 0.6108, 0.2722, 0.7903], ["Nb", "1a", 0.7259, 0.1326, 0.1659], ["Nb", "1a", 0.8515, 0.0014, 0.5427], ["Nb", "1a", 0.9807, 0.0032, 0.9128], ["O", "1a", 0.0056, 0.7806, 0.6954], ["O", "1a", 0.0217, 0.6125, 0.1468], ["O", "1a", 0.029, 0.5437, 0.3204], ["O", "1a", 0.0389, 0.3039, 0.1918], ["O", "1a", 0.0486, 0.3062, 0.8807], ["O", "1a", 0.0894, 0.244, 0.4003], ["O", "1a", 0.1007, 0.9627, 0.502], ["O", "1a", 0.1504, 0.4847, 0.5245], ["O", "1a", 0.1574, 0.1749, 0.57], ["O", "1a", 0.1579, 0.1296, 0.2598], ["O", "1a", 0.1647, 0.3924, 0.6998], ["O", "1a", 0.2089, 0.7746, 0.071], ["O", "1a", 0.214, 0.922, 0.8822], ["O", "1a", 0.247, 0.0664, 0.7741], ["O", "1a", 0.2869, 0.2424, 0.9399], ["O", "1a", 0.292, 0.9813, 0.6379], ["O", "1a", 0.3358, 0.6397, 0.4487], ["O", "1a", 0.336, 0.8135, 0.9917], ["O", "1a", 0.3576, 0.7825, 0.2628], ["O", "1a", 0.3882, 0.3429, 0.0251], ["O", "1a", 0.4088, 0.091, 0.3197], ["O", "1a", 0.4673, 0.6814, 0.3705], ["O", "1a", 0.4883, 0.64, 0.6401], ["O", "1a", 0.4911, 0.0908, 0.1282], ["O", "1a", 0.5031, 0.3592, 0.83], ["O", "1a", 0.5183, 0.2165, 0.1934], ["O", "1a", 0.5276, 0.2129, 0.4033], ["O", "1a", 0.5406, 0.9304, 0.6987], ["O", "1a", 0.608, 0.955, 0.5048], ["O", "1a", 0.6095, 0.9397, 0.7909], ["O", "1a", 0.6301, 0.8037, 0.1815], ["O", "1a", 0.6407, 0.0942, 0.5683], ["O", "1a", 0.6694, 0.8511, 0.0418], ["O", "1a", 0.6855, 0.7821, 0.8814], ["O", "1a", 0.696, 0.5955, 0.0975], ["O", "1a", 0.7091, 0.4969, 0.7522], ["O", "1a", 0.7346, 0.6731, 0.5597], ["O", "1a", 0.7475, 0.0826, 0.9391], ["O", "1a", 0.8026, 0.722, 0.42], ["O", "1a", 0.8181, 0.6075, 0.2593], ["O", "1a", 0.8288, 0.4681, 0.4755], ["O", "1a", 0.8708, 0.9238, 0.3176], ["O", "1a", 0.8996, 0.7007, 0.9417], ["O", "1a", 0.9475, 0.4555, 0.6383], ["O", "1a", 0.9524, 0.38, 0.0226], ["O", "1a", 0.9796, 0.0921, 0.124], ["O", "1a", 0.9841, 0.4161, 0.8018]]}}, "values": {"formation_energy_eV_per_atom": -3.116, "energy_above_hull_meV_per_atom": 57, "cohesive_energy_eV_per_atom": 6.12, "band_gap_eV": 3.12, "gap_is_direct": false, "least_direct_gap_eV": 3.21, "density_g_per_cm3": 4.9, "volume_Å3_per_atom": 15.47, "magnetic_order": "none", "dimensions_of_bonding": 3, "is_polar": true, "nearest_neighbours_Å": {"Nb–O": 1.8, "Sr–O": 2.36}, "neighbours": {"Sr1, Sr2, Sr3, Sr6, Sr9 and Sr12": "7 O at 2.41 to 2.81 Å [more O from 3.35 Å]", "Sr4 and Sr19": "7 O at 2.41 to 2.74 Å", "Sr5": "8 O (7 at 2.44 to 2.79 and 1 at 3.48 Å), 1 Nb at 3.27 Å and 1 Sr at 3.37 Å [1 more O at 3.69 Å]", "Sr7, Sr11, Sr15, Sr18 and Sr22": "7 O at 2.39 to 2.81 Å [more O from 3.34 Å]", "Sr8 and Sr21": "6 O at 2.39 to 2.63 Å [more O from 3.46 Å]", "Sr10 and Sr13": "6 O at 2.36 to 2.62 Å", "Sr14": "7 O at 2.49 to 3.01 Å [2 more O at 3.35 to 3.37 Å]", "Sr16": "7 O at 2.41 to 2.70 Å", "Sr17 and Sr20": "6 O at 2.36 to 2.70 Å [1 more O at 3.33 Å]", "Nb1 and Nb3": "4 O at 1.80 to 1.91 Å [NbO₄, with angles of 98 to 122°]", "Nb2, Nb4 and Nb10": "6 O at 1.96 to 2.05 Å [NbO₆ octahedron, angles 86 to 95°]", "Nb5, Nb6, Nb8 and Nb9": "5 O (4 at 1.84 to 1.93 and 1 at 2.30 to 2.43 Å)", "Nb7": "5 O at 1.86 to 2.00 Å [NbO₅ trigonal bipyramid]", "O1, O3, O5, O10, O11, O13, O15, O19, O21, O23, O28, O30, O34, O38, O40, O42, O43 and O44": "1 Nb at 1.96 to 2.05 Å and 4 Sr at 2.38 to 2.81 Å", "O2, O8, O12 and O17": "2 Nb (1 at 1.91 and 1 at 2.30 to 2.43 Å) and 2 Sr at 2.62 to 2.81 Å", "O4, O6, O9, O14, O18, O22, O25, O26, O31, O32, O33, O37, O39, O45 and O47": "1 Nb at 1.84 to 2.00 Å and 3 Sr at 2.36 to 2.76 Å", "O7, O20, O24, O27, O29, O35, O41 and O46": "1 Nb at 1.80 to 1.89 Å and 2 Sr at 2.41 to 2.70 Å", "O16": "1 Nb at 2.00 Å and 4 Sr (3 at 2.36 to 2.62 and 1 at 3.01 Å)", "O36": "1 Nb at 1.89 Å and 4 Sr (3 at 2.49 to 2.76 and 1 at 3.48 Å)"}, "shortest_distances_of_other_pairs_Å": {"Sr–Nb": 3.23, "Sr–Sr": 3.33, "Nb–Nb": 3.95}, "lowest_mixture_of_other_formulas": [{"formula": "Sr4Nb2O9", "space_group": "P6_3/m", "share_of_atoms": 0.759, "formation_energy_eV_per_atom": -3.182, "structure_is_from": "the Materials Project"}, {"formula": "Sr6Nb2O11", "space_group": "P1", "share_of_atoms": 0.24, "formation_energy_eV_per_atom": -3.145, "structure_is_from": "Alexandria"}], "energy_above_that_mixture_meV_per_atom": 57}, "notes_on_the_results": {"notes": ["DFT reaches this structure both by itself and after a learned potential has taken the relaxation's first steps. No distortion of lower symmetry was looked for, except any that an order of spins or orbitals brings, so the crystal may be unstable against one.", "The crystal's relaxation moved far from the starting structure.", "Through its 6 to 8 O, each Sr shares faces with 0 to 3 Sr and 0 to 1 Nb, edges with 2 to 6 Sr and 0 to 3 Nb, and corners with 2 to 10 Sr and 0 to 6 Nb. Through its 4 to 6 O, each Nb shares faces with 0 to 2 Sr, edges with 1 to 6 Sr, and corners with 6 to 9 Sr and 0 to 2 Nb (Nb–O–Nb 136 to 140°).", "No moments survive from a start with parallel spins.", "The band gap is indirect, from the zone-boundary point k = (0.5, 0, −0.5) to the zone-boundary point k = (0.5, −0.5, 0). The least direct gap lies at the zone-boundary point k = (0.5, −0.5, 0). Here k is in the reciprocal axes of the conventional cell."]}, "run_times": {"relaxation_and_ground_state": ["The learned potential PET-MAD, first guess at the structure, which DFT may not use (79 atoms): 62 s on 4 vCPUs (AMD EPYC).", "r²SCAN single point, 2 runs (79 atoms): 74 s (16 k-points, spin-polarised) and 1.8 min (42 k-points) on 16 vCPUs (AMD EPYC).", "r²SCAN single point (79 atoms, 16 k-points, spin-polarised): 5 s on one H100 GPU.", "r²SCAN relaxation (79 atoms, 16 k-points, 8 steps): 7 s on one H100 GPU.", "r²SCAN relaxation (79 atoms, 16 k-points, 12 steps): 3.0 min on 16 vCPUs (Intel Xeon).", "r²SCAN single point with band energies (79 atoms, 16 k-points, bands at 54 k-points): 1.9 min on 16 vCPUs (AMD EPYC).", "r²SCAN single point with band energies, 2 runs (79 atoms, 16 k-points): 6 s (bands at 30 k-points) and 8 s (bands at 59 k-points) on one H100 GPU.", "Together these used 2.2 vCPU-hours and 25 s of an H100."]}}